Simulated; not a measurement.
{"formula": "Cd2Sb2O7", "space_group": "Fd-3m", "property": "band gap", "method": {"name": "HSE06, without phonons or spin–orbit coupling, but for the values that name the coupling", "program": "dft", "known_error": "In our tests on 31 oxides and halides of Zn, Cd, Ga, In, Ge, Sn or Sb, HSE06's gap was nearly always narrower than the measured one, by 0.55 eV on average."}, "notes": ["HSE06's band edges were sought on its k-mesh, at points where the ground state's bands lie at or near their edges, and where its own levels pointed to a narrower gap. So a place that symmetry doesn't fix is usually taken from those bands, and is only rough.", "The change that spin–orbit coupling makes to the gap is from HSE06 made self-consistent with it.", "Coordinates of k are in the reciprocal axes of the conventional cell."], "values": {"band_gap_eV": 2.25, "gap_type": "indirect", "valence_top_at": "near k = (0.45, 0.45, 0.09)", "conduction_bottom_at": "Γ", "least_direct_gap_eV": 2.38, "least_direct_gap_at": "Γ", "band_gap_with_spin_orbit_eV": 2.24, "least_direct_gap_with_spin_orbit_eV": 2.35}, "structure": {"origin_choice": 2, "cell": {"a": 10.299}, "sites": [["Cd", "16c", 0, 0, 0], ["Sb", "16d", 0.5, 0.5, 0.5], ["O", "8a", 0.125, 0.125, 0.125], ["O", "48f", 0.4271, 0.125, 0.125]], "relaxed_in": "r²SCAN", "starting_structure": "a calculated one from the Materials Project"}, "ground_state": {"method": "r²SCAN", "program": "dft", "energy_above_hull_meV_per_atom": 0, "band_gap_eV": 1.32, "band_gap_with_spin_orbit_eV": 1.31, "magnetic_order": "none"}, "run_times": {"this_property": ["HSE06 single point with band energies, 2 runs (22 atoms): 22 s (16 k-points, bands at 2 k-points) and 64 s (4×4×4 k-mesh, bands at 1 k-point) on 16 vCPUs (AMD EPYC).", "HSE06+SOC single point with band energies (22 atoms, 16 k-points, bands at 2 k-points): 2.2 min on 32 vCPUs (AMD EPYC).", "Together these used 93 vCPU-minutes."]}}